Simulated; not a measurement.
{"formula": "LiBC2O4F2", "space_group": "Cmcm", "property": "spin–orbit splittings at the band edges", "method": {"name": "r²SCAN with spin–orbit coupling", "program": "dft", "known_error": "In our tests on 11 semiconductors with no atom heavier than tellurium, r²SCAN's split-off energies were typically 5% under the measured ones (in Carrier and Wei, arXiv:cond-mat/0403409), while its gaps are usually too narrow, and its spin splittings have had only one test against measurement (Sakano et al., arXiv:1205.3005)."}, "notes": ["The bands, and so the gap, were made self-consistent with spin–orbit coupling, with no atom moved.", "The crystal has an inversion, which with time reversal keeps every level twofold, so no band's spins are split.", "Coordinates of k are in the reciprocal axes of the conventional cell.", "The remaining notes are on the crystal's structure and ground state.", "The gap in r²SCAN is typically 20 to 30% too narrow, by our tests."], "values": {"r²SCAN_gap_without_the_coupling_eV": 4.21, "r²SCAN_gap_with_the_coupling_eV": 4.21, "valence_top_at": "near k = (0, 0, 0.42)", "conduction_bottom_at": "near k = (0.5, 0, 0)", "valence_spin_splitting_meV": 0, "valence_spin_splitting_coefficient_α_eV_Å": 0, "conduction_spin_splitting_meV": 0, "conduction_spin_splitting_coefficient_α_eV_Å": 0}, "structure": {"cell": {"a": 6.287, "b": 11.427, "c": 6.286}, "sites": [["Li", "4c", 0, 0.0303, 0.25], ["B", "4c", 0, 0.5988, 0.25], ["C", "8f", 0, 0.2117, 0.6286], ["O", "8f", 0, 0.1224, 0.5241], ["O", "8f", 0, 0.3191, 0.5613], ["F", "8g", 0.1803, 0.5309, 0.25]], "relaxed_in": "r²SCAN", "starting_structure": "a calculated one from the Materials Project"}, "ground_state": {"method": "r²SCAN", "program": "dft", "energy_above_hull_meV_per_atom": 82, "magnetic_order": "none"}, "notes_on_the_results": {"notes": ["Without the coupling, neither edge is a threefold level that lies clear of the other bands, so no split-off energy is given."]}, "run_times": {"this_property": ["r²SCAN+SOC single point with band energies (20 atoms, 36 k-points, with a search for the band edges over many further k-points): 12 s on 16 vCPUs (AMD EPYC)."]}}